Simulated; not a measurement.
{"material": "AlN with Nd on 4.17% of the cation sites, stress-free", "wanted": "its permittivity, stiffness and piezoelectric constants", "series": ["AlN with 2 X on cation sites, in a cell of 48 formula units, stress-free: the element X changes", "AlN with n Nd on cation sites, in a cell of 48 formula units, stress-free: the number n changes"], "method": "Plane-wave PAW DFT in our DFT code, at 0 K, in a neutral periodic cell of 48 formula units, Al46Nd2N48, with a smooth cutoff centred at 570 eV (510 in HSE06). Structures were searched with the learned potential PET-MAD, and relaxed on the forces of r²SCAN+rVV10. The cations are in one fixed quasi-random arrangement. The cell's a and c are relaxed, and it keeps its hexagonal shape. The 4f shell of Nd is held in the core. Values in r²SCAN, PBEsol, LDA and HSE06 are each relaxed again in that functional, on its own lattice. Gaps are between the last filled and the first empty level on four k-points that include Γ, after a search for lower electronic states. Optical permittivities and Born charges are by perturbation theory, on k-points that our DFT code refines. The ions' harmonic response, the stiffness and the Berry phases are by finite differences on the k-point (¼, ¼, ¼), and in HSE06 on those four points.", "definitions": "Permittivities are relative and at fixed strain, stiffnesses are at fixed field, and piezoelectric constants are the proper ones. All are those of one domain, with no part from moving walls, hopping defects or a change of phase. Axis 3 is c, from a cation to the anion that it bonds along c, and the tensors are averaged about it. d33f = e33/C33 and e31f = e31 − e33·C13/C33 are a clamped film's, kt² = e33²/(e33² + ε₀·ε33·C33), and the sound speed is the longitudinal one at open circuit. The effective polar frequency is that at which one vibration with all the Born charges' strength would give the ions' part of the permittivity. The shifts are means along axis 3, for a field or a strain along it, and linearity is tested only there. Coordinations are Hoppe's effective ones.", "known_errors": ["Mean errors of r²SCAN+rVV10 against measurements at room temperature, with marks that were set beforehand: undoped wurtzites' stiffness, 5% on 15 values (mark 10%); undoped wurtzites' piezoelectric constants, 17% on 6 values (mark 20%); undoped wurtzites' static permittivity, 8% on 5 values (mark 15%); AlScN's stiffness, 5% on 14 values (mark 10%) and 8% on 6 changes with doping (mark 50%); AlScN's piezoelectric constants e, 10% on 11 values (mark 20%) and 22% on 2 changes with doping (mark 50%); AlScN's piezoelectric constants d, 13% on 7 values (mark 30%); d33 in wurtzite alloys other than AlScN, 57% on 4 values (mark 30%), which misses; their gain in d33, 37% on 6 changes with doping (mark 50%); AlN alloys' coupling, 36% on 7 values (mark 30%) and 65% on 2 changes with doping (mark 50%), which misses; AlN alloys' sound speed, 6% on 5 values (mark 7%) and 20% on 3 changes with doping (mark 50%); AlN alloys' static permittivity, 19% on 8 values (mark 20%); wurtzites' optical permittivity, 12% on 11 values (mark 10%) and 37% on 5 changes with doping (mark 50%), which misses.", "For AlN and its alloys alone, the sizes were off by these amounts: static permittivity −35 to +15% (9 values); constants e −13 to +24% (14 values); constants d −22 to +28% (9 values); coupling −4 to +94% (7 values); stiffness −16 to +14% (19 values); optical permittivity −6 to −3% (3 values).", "Most alloys' measured values are films' or resonators', and laboratories differ by up to about half, so that error may not all be the method's. Strained films, GaN's piezoelectric constants and hosts other than AlN, GaN and ZnO weren't checked against measurements.", "Against denser k-meshes, in three alloys, the semilocal permittivities, stiffnesses and e33 moved by 0.2% at most, and the shears' e by under 2%.", "In 8 polar cells VASP, along our DFT code's patterns of shifts, differed on average by 12.6% in the ions' part of ε33, 1.2% in e33 and 0.3% in C33.", "In 12 nitride alloys, the standard deviation between two or three quasi-random arrangements was 0 to 8% in e33, 1 to 12% in d33f and 0 to 5% in ε33."], "phases": {"wurtzite": {"static_permittivity_33": {"r²SCAN+rVV10": 9.88, "r²SCAN": 9.91, "PBEsol": 10.54, "LDA": 10.28, "HSE06": 9.83}, "static_permittivity_11": {"r²SCAN+rVV10": 8.36, "r²SCAN": 8.38, "PBEsol": 8.87, "LDA": 8.68, "HSE06": 8.28}, "optical_permittivity_33": {"r²SCAN+rVV10": 4.57, "r²SCAN": 4.55, "PBEsol": 4.98, "LDA": 4.88, "HSE06": 4.47}, "optical_permittivity_11": {"r²SCAN+rVV10": 4.41, "r²SCAN": 4.4, "PBEsol": 4.8, "LDA": 4.71, "HSE06": 4.32}, "e33_C_per_m2": {"r²SCAN+rVV10": 1.52, "r²SCAN": 1.47, "PBEsol": 1.61, "LDA": 1.67, "HSE06": 1.54}, "e31_C_per_m2": {"r²SCAN+rVV10": -0.58, "r²SCAN": -0.56, "PBEsol": -0.63, "LDA": -0.65, "HSE06": -0.6}, "e15_C_per_m2": {"r²SCAN+rVV10": -0.38, "r²SCAN": -0.36, "PBEsol": -0.4, "LDA": -0.42, "HSE06": -0.38}, "d33_pm_per_V": {"r²SCAN+rVV10": 5.6, "r²SCAN": 5.4, "PBEsol": 6.7, "LDA": 6.7, "HSE06": 5.9}, "d31_pm_per_V": {"r²SCAN+rVV10": -2.3, "r²SCAN": -2.2, "PBEsol": -2.8, "LDA": -2.8, "HSE06": -2.4}, "d15_pm_per_V": {"r²SCAN+rVV10": -3.4, "r²SCAN": -3.3, "PBEsol": -4.0, "LDA": -4.1, "HSE06": -3.4}, "d33f_pm_per_V": {"r²SCAN+rVV10": 4.21, "r²SCAN": 4.09, "PBEsol": 4.85, "LDA": 4.81, "HSE06": 4.33}, "e31f_C_per_m2": {"r²SCAN+rVV10": -1.04, "r²SCAN": -1.0, "PBEsol": -1.16, "LDA": -1.2, "HSE06": -1.08}, "thickness_coupling_kt2_percent": {"r²SCAN+rVV10": 6.8, "r²SCAN": 6.4, "PBEsol": 7.7, "LDA": 8.1, "HSE06": 7.1}, "C33_GPa": {"r²SCAN+rVV10": 360, "r²SCAN": 360, "PBEsol": 331, "LDA": 347, "HSE06": 356}, "C11_GPa": {"r²SCAN+rVV10": 375, "r²SCAN": 374, "PBEsol": 348, "LDA": 365, "HSE06": 374}, "C12_GPa": {"r²SCAN+rVV10": 138, "r²SCAN": 135, "PBEsol": 134, "LDA": 141, "HSE06": 138}, "C13_GPa": {"r²SCAN+rVV10": 109, "r²SCAN": 107, "PBEsol": 109, "LDA": 115, "HSE06": 111}, "C44_GPa": {"r²SCAN+rVV10": 110, "r²SCAN": 111, "PBEsol": 100, "LDA": 104, "HSE06": 111}, "sound_speed_along_c_km_per_s": {"r²SCAN+rVV10": 10.42, "r²SCAN": 10.41, "PBEsol": 10.07, "LDA": 10.21, "HSE06": 10.38}, "gap_eV": {"r²SCAN+rVV10": 4.34, "r²SCAN": 4.36, "PBEsol": 3.64, "LDA": 3.89, "HSE06": 5.11}, "lattice_constants_A": {"r²SCAN+rVV10": [3.137, 5.022], "r²SCAN": [3.141, 5.028], "PBEsol": [3.145, 5.028], "LDA": [3.12, 4.989], "HSE06": [3.138, 5.016]}, "what_explains_them_in_r²SCAN+rVV10": {"c_over_a": 1.601, "mean_u": 0.3819, "least_and_most_buckling_of_a_column_A": [0.37, 0.65], "volume_per_cation_site_A3": 21.39, "density_g_per_cm3": 3.561, "by_element": {"Al": {"coordination": 4.0, "bond_A": 1.896, "bader_charge_e": 2.5, "born_charge_11_33_e": [2.55, 2.7], "shift_against_N_pm_per_MV_per_cm": 0.22, "shift_against_N_pm_per_percent_of_strain": 0.91}, "Nd": {"coordination": 4.0, "bond_A": 2.257, "bader_charge_e": 1.85, "born_charge_11_33_e": [3.44, 3.51], "shift_against_N_pm_per_MV_per_cm": 0.27, "shift_against_N_pm_per_percent_of_strain": 2.1}, "N": {"coordination": 3.9, "bond_A": 1.898, "bader_charge_e": -2.47, "born_charge_11_33_e": [-2.59, -2.73]}}, "largest_shear_stress_that_the_held_shape_leaves_GPa": 0.2, "effective_polar_frequency_11_33_per_cm": [646, 588], "ions'_part_of_the_permittivity_33": {"linear": 5.31, "between fields of ±1 MV/cm": 5.31}, "with_the_ions_clamped": {"e33_C_per_m2": -0.47, "C33_GPa": 454}, "ions'_part_of_e33_C_per_m2": {"linear": 1.99, "between strains of ±0.5%": 1.99}}}}, "changes": {"from": "AlN, stress-free", "the wurtzite phase's static permittivity along c": {"r²SCAN+rVV10": 0.73, "r²SCAN": 0.74, "PBEsol": 0.75, "LDA": 0.75, "HSE06": 0.68, "methods_agree_on_the_sign": "yes"}, "the wurtzite phase's e33, in C/m²": {"r²SCAN+rVV10": 0.01, "r²SCAN": 0.01, "PBEsol": 0.02, "LDA": 0.03, "HSE06": 0.01, "methods_agree_on_the_sign": "too close to tell"}, "the wurtzite phase's d33 with its plane clamped, in pm/V": {"r²SCAN+rVV10": 0.29, "r²SCAN": 0.28, "PBEsol": 0.37, "LDA": 0.38, "HSE06": 0.31, "methods_agree_on_the_sign": "yes"}, "the wurtzite phase's thickness coupling kt², in %": {"r²SCAN+rVV10": 0.0, "r²SCAN": 0.0, "PBEsol": 0.1, "LDA": 0.2, "HSE06": 0.0, "methods_agree_on_the_sign": "too close to tell"}, "the wurtzite phase's C33, in GPa": {"r²SCAN+rVV10": -24, "r²SCAN": -24, "PBEsol": -23, "LDA": -24, "HSE06": -25, "methods_agree_on_the_sign": "yes"}}, "r²SCAN+rVV10_structure_of_the_wurtzite_phase": {"cell_A": [[9.41, 0.0, 0.0], [0.0, 10.866, 0.0], [0.0, 0.0, 10.043]], "fractional_positions": {"Al": "0.9991 0.0021 0.0004; 0.1640 0.2529 0.9998; 0.0028 0.1678 0.2501; 0.1651 0.4197 0.2499; 0.9963 0.9981 0.4991; 0.1646 0.2595 0.4991; 0.0011 0.1665 0.7485; 0.1665 0.4179 0.7494; 0.9993 0.4998 0.9996; 0.1661 0.7467 0.0012; 0.0033 0.6678 0.2492; 0.1603 0.9131 0.2426; 0.9960 0.4996 0.4997; 0.1607 0.7447 0.4983; 0.0019 0.6653 0.7510; 0.1641 0.9147 0.7595; 0.3321 0.0013 0.0005; 0.5012 0.2505 0.0004; 0.3300 0.1752 0.2435; 0.4995 0.4101 0.2485; 0.5017 0.2579 0.4983; 0.3321 0.1697 0.7593; 0.4974 0.4150 0.7511; 0.3329 0.4997 0.9997; 0.4944 0.7506 0.9927; 0.3281 0.6681 0.2491; 0.5000 0.9182 0.2402; 0.3340 0.5013 0.4983; 0.5040 0.7455 0.5112; 0.3308 0.6658 0.7496; 0.5016 0.9182 0.7607; 0.6692 0.0017 0.0001; 0.8343 0.2483 0.9997; 0.6666 0.1653 0.2488; 0.8344 0.4085 0.2481; 0.6720 0.9960 0.4971; 0.8332 0.2472 0.4993; 0.6659 0.1664 0.7483; 0.8358 0.4131 0.7517; 0.6673 0.4934 0.9934; 0.8392 0.7538 0.9932; 0.8402 0.9224 0.2488; 0.6703 0.4950 0.5123; 0.8372 0.7513 0.5113; 0.6681 0.6656 0.7489; 0.8340 0.9194 0.7503", "Nd": "0.3354 0.0015 0.4954; 0.6662 0.6677 0.2527", "N": "0.0020 0.0061 0.1881; 0.1627 0.2556 0.1881; 0.0026 0.1662 0.4414; 0.1634 0.4238 0.4399; 0.0023 0.9999 0.6900; 0.1675 0.2510 0.6903; 0.0009 0.1670 0.9382; 0.1661 0.4180 0.9396; 0.9967 0.5007 0.1905; 0.1659 0.7464 0.1889; 0.9942 0.6631 0.4405; 0.1407 0.9019 0.4283; 0.9990 0.4994 0.6898; 0.1662 0.7506 0.6893; 0.0019 0.6645 0.9383; 0.1640 0.9142 0.9486; 0.3293 0.0048 0.1980; 0.5007 0.2464 0.1882; 0.3325 0.1988 0.4282; 0.5048 0.4229 0.4402; 0.3318 0.0007 0.7230; 0.4981 0.2489 0.6896; 0.3319 0.1702 0.9477; 0.4965 0.4152 0.9387; 0.3347 0.4999 0.1915; 0.4717 0.7612 0.1749; 0.3352 0.6686 0.4416; 0.5290 0.8965 0.4252; 0.3333 0.4999 0.6885; 0.4974 0.7526 0.6999; 0.3300 0.6643 0.9369; 0.5025 0.9194 0.9468; 0.6699 0.0001 0.1885; 0.8357 0.2442 0.1904; 0.6642 0.1647 0.4404; 0.8321 0.4132 0.4404; 0.6648 0.9993 0.6887; 0.8336 0.2478 0.6890; 0.6668 0.1675 0.9388; 0.8369 0.4134 0.9392; 0.6673 0.4721 0.1782; 0.8600 0.7655 0.1783; 0.6721 0.6617 0.4812; 0.8348 0.9148 0.4406; 0.6673 0.4946 0.7007; 0.8373 0.7523 0.6996; 0.6676 0.6660 0.9457; 0.8339 0.9208 0.9376"}}, "run_times": ["one phase's search with PET-MAD, and its r²SCAN+rVV10 relaxations in our DFT code, 2 runs (96 atoms): 128 to 333 s each on 8 vCPUs (Intel Xeon).", "r²SCAN+rVV10 relaxations and responses to fields and strains, for 1 phase, in our DFT code (96 atoms): 638 s on 16 vCPUs (Intel Xeon).", "the phases relaxed again in r²SCAN, in our DFT code, with steps from PET-MAD (96 atoms): 53 s on 8 vCPUs (Intel Xeon).", "r²SCAN relaxations and responses to fields and strains, for 1 phase, in our DFT code (96 atoms): 431 s on 16 vCPUs (AMD EPYC).", "the phases relaxed again in PBEsol, in our DFT code, with steps from PET-MAD (96 atoms): 47 s on 8 vCPUs (Intel Xeon).", "PBEsol relaxations and responses to fields and strains, for 1 phase, in our DFT code (96 atoms): 280 s on 16 vCPUs (AMD EPYC).", "the phases relaxed again in LDA, in our DFT code, with steps from PET-MAD (96 atoms): 41 s on 8 vCPUs (Intel Xeon).", "LDA relaxations and responses to fields and strains, for 1 phase, in our DFT code (96 atoms): 510 s on 16 vCPUs (Intel Xeon).", "HSE06 relaxations and responses to fields and strains, for 1 phase, in our DFT code (96 atoms): 3,837 s on 16 vCPUs (AMD EPYC)."]}